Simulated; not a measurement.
{"formula": "Sr3Ag4Ge2", "space_group": "C2/m", "property": "plasma frequency and Fermi velocity", "method": {"name": "r²SCAN", "program": "The DFT code and BoltzTraP2 26.3.1", "known_error": "In our tests on 28 metals, its plasma frequencies missed the measured ones by 13% in the median and were mostly too high, most of all in the magnets Fe and FeSn, at 1.7 and 2.6 times the measured."}, "notes": ["BoltzTraP2 interpolated the bands from 642 irreducible k-points. The sums over the Fermi surface are at 300 K, without spin–orbit coupling. The plasma frequency is Drude's, unscreened. All electrons are taken to have one mean free path λ, which isn't calculated. Correlations that make electrons heavier are left out."], "values": {"plasma_frequency_eV": 2.78, "rms_fermi_velocity_1e5_m_per_s": 4.0, "resistivity_times_mean_free_path_1e-16_ohm_m2": 31.8, "lowest_plasma_frequency_eV": 0.87, "highest_plasma_frequency_eV": 3.46, "resistivity_times_mean_free_path_along_best_axis_1e-16_ohm_m2": 19.4, "resistivity_times_mean_free_path_along_worst_axis_1e-16_ohm_m2": 153}, "structure": {"cell": {"a": 11.669, "b": 4.6, "c": 9.026, "beta": 102.74}, "sites": [["Sr", "2a", 0, 0, 0], ["Sr", "4i", 0.3288, 0, 0.3387], ["Ag", "4i", 0.0543, 0, 0.3788], ["Ag", "4i", 0.2842, 0, 0.9355], ["Ge", "4i", 0.4008, 0, 0.7189]], "relaxed_in": "r²SCAN", "starting_structure": "a calculated one from the Alexandria database"}, "ground_state": {"method": "r²SCAN", "program": "dft", "energy_above_hull_meV_per_atom": 45, "magnetic_order": "none"}, "notes_on_the_results": {"notes": ["The plasma frequency is 3.46 eV along b, 3.22 at 18° from [10−1] and 0.87 at 3° from [101], with a root mean square of 2.78. On their own k-mesh, these sums have 0.48 states per eV and atom at the Fermi level.", "The resistivity times λ is 19.4 × 10⁻¹⁶ Ω m² along b, 27.6 at 21° from [10−1] and 153 at 6° from [101], with a harmonic mean of 31.8."]}, "run_times": {"this_property": ["r²SCAN single point with band energies, 5 runs (9 atoms, 200 k-points): from 11 s (bands at 86 k-points) to 25 s (bands at 320 k-points) on 16 vCPUs (AMD EPYC), summing to 1.7 min.", "BoltzTraP2, band interpolation and Boltzmann transport, 3 runs (9 atoms, 6 bands): from 5 s (86 irreducible k-points) to 11 s (642 irreducible k-points) on 4 vCPUs (AMD EPYC), summing to 23 s.", "Together these used 28 vCPU-minutes."]}}